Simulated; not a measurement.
{"formula": "Ag2HgGeS4", "space_group": "I-42m", "property": "point defect", "of": {"defect": "Ag vacancy"}, "method": {"name": "DD-RSH-CAM supercell at one k-point, with the atoms held where r²SCAN left them after a search in PBEsol, and corrected for its size", "program": "VASP 6.6.1, with our DFT code for the band gap and the permittivities, and pydefect 0.10.1 for the correction"}, "notes": ["Those differ slightly, which adds to the error of any difference between the runs, and can by itself fail a check.", "Charges from +1 to −1 were calculated, in a supercell of 48 atoms whose images lie 10.6 Å apart. There, at one mean-value k-point, away from Γ, VASP relaxed eight defect structures with PBEsol, and then, with r²SCAN, the best at each charge that the defect held. A relaxation stops, often at its first step in the second functional, once it is predicted to gain under 4 meV more in the first or 8 meV in the second, and that gain is counted. One that runs out of steps may have up to 50 meV left. The size correction (after Kumagai and Oba) uses a static permittivity of 10.2 to 15.4 by axis, from our DFT code's perturbation theory with r²SCAN. That functional gives this crystal a direct gap of only 0.55 eV, so the permittivity is a rough one, from a coarse k-mesh that avoids the points of high symmetry.", "Only the nearest neighbours are listed, so longer bonds may be left out.", "The remaining notes are on the crystal's structure and ground state.", "r²SCAN puts Cu's and Ag's filled d levels too high, so such a compound's gap is typically 0.6 to 1.1 eV too narrow, and can close."], "values": {"host_band_gap_eV": 1.57, "stable_charges": [1, -1], "transition_levels": [{"charges": "+1/-1", "above_valence_band_eV": 0.34, "below_conduction_band_eV": 1.23}]}, "structure": {"cell": {"a": 5.627, "c": 11.701}, "sites": [["Ag", "4d", 0, 0.5, 0.25], ["Hg", "2a", 0, 0, 0], ["Ge", "2b", 0, 0, 0.5], ["S", "8i", 0.2232, 0.2232, 0.3837]], "relaxed_in": "r²SCAN", "starting_structure": "a calculated one from the Alexandria database"}, "ground_state": {"method": "r²SCAN", "program": "our DFT code", "energy_above_hull_meV_per_atom": 11, "magnetic_order": "none"}, "notes_on_the_results": {"notes": ["VASP then ran DD-RSH-CAM on two of the defect's structures and on the perfect cell, with the atoms held. Those are the states that were stable in r²SCAN or might become so, and the hybrid hasn't tested any other charge. The valence-band top is the perfect cell's highest level, moved by r²SCAN's step from its k-point to the true top, and the gap of 1.6 eV is DD-RSH-CAM's by our DFT code. These values leave out spin–orbit coupling, which narrows the ground state's gap by 0.03 eV. DD-RSH-CAM's share of exact exchange falls from 100% at short range to 13% at long range, which is the inverse of the crystal's electronic permittivity, and is half way between at 0.4 Å.", "As the Fermi level rises through the gap, the defect's charge goes from +1 to −1. (+1/−1) lies 0.34 eV above the valence-band top and 1.23 eV below the conduction-band bottom. It takes more than one electron at once (negative U), and there the charge 0 lies 0.29 eV higher by a hydrogen-like estimate.", "Counting from the valence-band top, the study from r²SCAN's energies, in HSE06's gap of 1.2 eV, has (+1/−1) at 0.11 eV. That puts (+1/−1) 1.12 eV below HSE06's conduction-band bottom.", "At a charge of −1, its 4 nearest S (at first 2.54 Å away) move about 0.2 Å inwards. At a charge of +1, one S atom nearby moves 1.0 Å, and then has 1 S at 2.06 Å and 1 Ge at 2.40 Å, while one other S atom moves 1.0 Å.", "The remaining notes are on the crystal's structure and ground state.", "The crystal lies 11 meV per atom above another structure of this formula, one from the Materials Project in space group Pc."], "on_the_method": {"known_error": "This sort of defect wasn't checked systematically, but donors' levels deeper than 0.1 eV were 0.4 eV from measured ones on average, and anion vacancies' 0.2 eV."}}, "run_times": {"this_property": ["Our DFT code, r²SCAN DFPT permittivity and Born charges with their ground state (8 atoms, 200 k-points, further k-points of its own for the field's response): 34 s on 16 vCPUs (AMD EPYC).", "Our DFT code, RPA@r²SCAN dielectric matrix at one q-point with its ground state (8 atoms, 4 k-points, 773 empty bands, 150 eV screening cutoff): 11 s on 16 vCPUs (Intel Xeon).", "Our DFT code, DD-RSH-CAM single point (8 atoms, 75 k-points): 44 s on 16 vCPUs (Intel Xeon).", "Our DFT code, DD-RSH-CAM's screened stand-in single point with band energies (8 atoms, 75 k-points, bands at 3 k-points): 66 s on 16 vCPUs (Intel Xeon).", "Our DFT code, HSE06 single point with band energies (8 atoms, 75 k-points, bands at 3 k-points): 53 s on 16 vCPUs (AMD EPYC).", "Our DFT code, r²SCAN single point with band energies (8 atoms, 5×5×5 k-mesh, bands at 4 k-points): 11 s on 4 vCPUs (AMD EPYC).", "Our DFT code, r²SCAN DFPT permittivity and Born charges with their ground state (8 atoms, 75 k-points): 4.5 min on 4 vCPUs (AMD EPYC).", "Our DFT code, r²SCAN DFPT Γ-point phonons with their ground state (8 atoms, 75 k-points): 8.2 min on 16 vCPUs (AMD EPYC).", "pydefect, finite-size charge corrections, 9 runs: 2 to 3 s each on 4 vCPUs (AMD EPYC), summing to 19 s.", "Its runs, timed or not, include those on the perfect crystal, and the semilocal search for the defect's structures."]}}